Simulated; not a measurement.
{"formula": "ScZr2FeCu2Al3", "space_group": "Amm2", "property": "plasma frequency and Fermi velocity", "method": {"name": "r²SCAN", "program": "The DFT code and BoltzTraP2 26.3.1", "known_error": "In our tests on 28 metals, its plasma frequencies missed the measured ones by 13% in the median and were mostly too high, most of all in the magnets Fe and FeSn, at 1.7 and 2.6 times the measured."}, "notes": ["BoltzTraP2 interpolated the bands from 2207 irreducible k-points. The sums over the Fermi surface are at 300 K, without spin–orbit coupling. The plasma frequency is Drude's, unscreened. All electrons are taken to have one mean free path λ, which isn't calculated. Correlations that make electrons heavier are left out.", "These are the figures of the magnetic order that is given, and can change much with that order.", "The remaining notes are on the crystal's structure and ground state.", "r²SCAN puts the magnetic metals Cr, Fe and Co too low in energy beside many of their compounds, so one that has been made can seem unstable, most of all where that element is among its competing phases.", "r²SCAN can give a metal moments that are too large, or that the real one lacks, and can choose the wrong order."], "structure": {"cell": {"a": 4.113, "b": 11.048, "c": 6.547}, "sites": [["Sc", "2a", 0, 0, 0], ["Zr", "4d", 0, 0.2047, 0.3715], ["Fe", "2a", 0, 0, 0.5894], ["Cu", "4e", 0.5, 0.1653, 0.0801], ["Al", "2b", 0.5, 0, 0.3437], ["Al", "4e", 0.5, 0.1223, 0.7023]], "relaxed_in": "r²SCAN", "starting_structure": "a calculated one from the Open Quantum Materials Database"}, "values": {"plasma_frequency_eV": 1.79, "rms_fermi_velocity_1e5_m_per_s": 1.98, "resistivity_times_mean_free_path_1e-16_ohm_m2": 33.0, "lowest_plasma_frequency_eV": 1.29, "highest_plasma_frequency_eV": 2.21, "resistivity_times_mean_free_path_along_best_axis_1e-16_ohm_m2": 24.2, "resistivity_times_mean_free_path_along_worst_axis_1e-16_ohm_m2": 54.0}, "ground_state": {"method": "r²SCAN", "program": "dft", "energy_above_hull_meV_per_atom": 65, "magnetic_order": "antiferromagnetic"}, "notes_on_the_results": {"notes": ["The plasma frequency is 2.21 eV along a, 1.76 along b and 1.29 along c, with a root mean square of 1.79. On their own k-mesh, these sums have 0.52 states per eV and atom at the Fermi level.", "The resistivity times λ is 24.2 × 10⁻¹⁶ Ω m² along a, 32.2 along b and 54.0 along c, with a harmonic mean of 33.0."]}, "run_times": {"this_property": ["r²SCAN single point with band energies, 15 runs (18 atoms, 360 k-points, spin-polarised): from 67 s (bands at 54 k-points) to 2.9 min (bands at 320 k-points) on 16 vCPUs (AMD EPYC), summing to 32 min.", "BoltzTraP2, band interpolation and Boltzmann transport, 5 runs (18 atoms, 18 bands): from 4 s (54 irreducible k-points) to 32 s (2,207 irreducible k-points) on 4 vCPUs (AMD EPYC), summing to 53 s.", "Together these used 8.7 vCPU-hours."]}}